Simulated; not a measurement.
{"formula": "La2CuSi3", "space_group": "Fmmm", "property": "optical response and colour of a metal", "method": {"name": "r²SCAN", "program": "dft", "known_error": "In our tests on 21 metals, its reflectance near 633 nm missed the measured one by 4 percentage points in the median, but by 19 to 28 in copper, TiN and AuAl₂, and in an earlier test by 38 in VN."}, "notes": ["The spectrum is that of independent particles, without local fields or spin–orbit coupling. The free electrons' damping isn't calculated, but taken as 0.1 eV. The transitions between bands are smeared by 0.1 eV, and their lifetimes, which would smooth peaks and dips, are left out.", "A reflectance is a flat surface's at normal incidence, and the colour is that of its mirror reflection in daylight. They and ε are means over polarisations. The film is free-standing and has that mean ε, and the sunlight is AM1.5G. The sphere is far smaller than the wavelength, and a value for a range is a mean over photon energy. The dip is the lowest clear local minimum from 390 to 750 nm, and its place is only rough.", "r²SCAN misplaces the f levels of La, so the transitions from or to them are unreliable.", "The lowest plasmon is taken as the first energy at which ε₁ rises through zero with an ε₂ under 2, or under 5 if that zero is sharp. The strongest peak of energy loss can lie far higher. Over 8 eV ε₁ often grazes zero, so the plasmon can be many eV wide, and another zero could have counted. Its energy hasn't been tested against measurement."], "values": {"unscreened_plasma_energy_of_free_electrons_eV": 2.6, "least_unscreened_plasma_energy_over_polarisations_eV": 2.47, "polarisation_of_plasmon_and_onset": "none, as they are those of the mean ε", "lowest_plasmon_eV": 14.1, "interband_onset_eV": null, "reflectance_percent": {"450 nm": 43, "550 nm": 44, "633 nm": 49, "650 nm": 51}, "permittivity_at_633_nm": {"ε1": 2.3, "ε2": 18}, "dip_in_reflectance": {"wavelength_nm": 480, "reflectance_percent": 43}, "interband_ε2": {"0.5 eV": 38, "0.75 eV": 17, "1 eV": 18, "1.25 eV": 22, "1.5 eV": 25, "2 eV": 17, "3 eV": 15, "5 eV": 8.8}, "colour_CIELAB": {"L*": 73, "a*": 3, "b*": 2, "C*": 3}, "sunlight_absorbed_by_an_opaque_piece_percent": 51, "daylight_through_a_10_nm_film_percent": 29, "width_of_hyperbolic_range_eV": 0.0, "absorption_of_a_small_sphere_in_water_um2_per_um3": {"400 to 700 nm": 14, "700 to 1350 nm": 4.8}, "mean_interband_ε2_from_800_to_2500_nm": 22}, "structure": {"cell": {"a": 8.163, "b": 8.934, "c": 14.116}, "sites": [["La", "8f", 0.25, 0.25, 0.25], ["La", "8h", 0, 0.2437, 0], ["Cu", "8i", 0, 0, 0.3339], ["Si", "8i", 0, 0, 0.1692], ["Si", "16n", 0.2451, 0, 0.4155]], "relaxed_in": "r²SCAN", "starting_structure": "a calculated one from the Alexandria database"}, "ground_state": {"method": "r²SCAN", "program": "dft", "energy_above_hull_meV_per_atom": 0, "magnetic_order": "none"}, "notes_on_the_results": {"notes": ["The free electrons' plasma energy is 2.60 eV (2.7 along a, 2.5 along b and 2.6 along c). The mean ε₁ first rises through zero at 0.74 eV, but with an ε₂ of 19 that is too damped to count as a plasmon. The lowest zero that is sharp, or has little loss, is the plasmon at 14.10 eV.", "Up to 8 eV, the mean ε₂ of the transitions between bands has a local peak of 25 at 1.5 eV. It is already over 1 at 0.3 eV, the lowest energy that is looked at, so no onset is given. A clear window, in which it stays under 1 just above the plasmon, is looked for only where the plasmon lies under 5 eV.", "At 633 nm, by axis, ε is 3.0 + 22i along a, 0.00 + 9.7i along b and 4.0 + 22i along c. Depending on the polarisation, it reflects 53% along a, 42% along b and 53% along c, a contrast of 12 points by the unrounded values.", "The absorption of a small sphere of it in water has no strong, clear peak between 0.5 and 5 eV, but rises to 56 μm² per μm³ by 5 eV. The sphere's plasmon needs ε₁ near −3.5 and a small ε₂.", "From 3.21 eV to 4.78 eV, ε₁ is negative for one polarisation and positive for another, and that is the widest of several such stretches. But to count as hyperbolic it has to be larger in size than ε₂ in both, and no such range is 0.05 eV wide. Within that stretch it comes nearest at 3.83 eV, where ε is −4.7 + 11i along a, 4.5 + 11i along b and −4.0 + 12i along c."]}, "run_times": {"this_property": ["r²SCAN single point with independent-particle optics (12 atoms, 243 k-points, 122 empty bands): 42 min on 4 vCPUs (AMD EPYC)."]}}